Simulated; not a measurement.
{"formula": "HgCd2S3", "space_group": "Cmc2_1", "property": "Seebeck coefficient against doping and temperature", "of": {"carriers": "holes"}, "method": {"name": "Boltzmann equation at a constant relaxation time, on HSE06's bands with spin–orbit coupling, as our own script fitted them to its levels and r²SCAN's", "program": "The DFT code and BoltzTraP2 26.3.1", "known_error": "In our only tests with gaps over 1 eV in r²SCAN, on three oxides and TiCoSb, whose gaps reach 2.2 eV, it fell short of all 14 measured coefficients, typically by a third."}, "notes": ["BoltzTraP2 interpolated the bands from 129 k-points that symmetry leaves distinct, and misses further points near the edges by about 1 meV.", "Each mass is that of one parabolic band with as many holes and the same conductivity or Seebeck coefficient.", "The values without an axis are for grains of all orientations side by side.", "While one sign of carrier conducts, the coefficient depends on how the relaxation time changes with energy, and not on its length. The second set of values has scattering in proportion to the density of states, which in doped crystals missed measurements by more, nearly always falling short, and sometimes had the wrong sign.", "Doping only moves the Fermi level in the static crystal's bands, which is crude at 10²¹ per cm³. Phonon drag and polarons are left out, and whether the crystal can be so doped or so heated isn't calculated.", "The remaining notes are on the crystal's structure and ground state.", "Without spin–orbit coupling, a narrow gap in r²SCAN+rVV10 of a compound of Sb, Te, Hg or Tl can be too wide as well as too narrow."], "caution": "Some of these results are doubtful; see the notes after them.", "values": {"net_doping_per_cm3": [1e+18, 1e+19, 1e+20, 1e+21], "seebeck_coefficient_microvolt_per_K": {"300 K": [559, 362, 181, 59], "600 K": [663, 466, 273, 110], "900 K": [720, 522, 326, 147]}, "seebeck_coefficient_with_scattering_by_density_of_states_microvolt_per_K": {"300 K": [489, 294, 124, 36], "600 K": [597, 399, 212, 72], "900 K": [656, 460, 266, 101]}, "seebeck_coefficient_by_axis_microvolt_per_K": {"a": {"300 K": [554, 357, 176, 58], "600 K": [658, 460, 268, 107], "900 K": [716, 517, 322, 143]}, "b": {"300 K": [553, 356, 175, 58], "600 K": [658, 460, 268, 108], "900 K": [716, 518, 323, 145]}, "c": {"300 K": [573, 377, 195, 62], "600 K": [676, 478, 284, 114], "900 K": [729, 531, 335, 151]}}, "conductivity_over_relaxation_time_1e18_per_ohm_m_s": {"300 K": [0.026, 0.26, 2.6, 25], "600 K": [0.025, 0.25, 2.5, 25], "900 K": [0.025, 0.25, 2.5, 24]}, "conductivity_over_relaxation_time_by_axis_1e18_per_ohm_m_s": {"a": {"300 K": [0.028, 0.28, 2.7, 25], "600 K": [0.026, 0.26, 2.6, 24], "900 K": [0.025, 0.25, 2.5, 23]}, "b": {"300 K": [0.029, 0.29, 2.8, 25], "600 K": [0.027, 0.27, 2.6, 25], "900 K": [0.026, 0.26, 2.5, 24]}, "c": {"300 K": [0.021, 0.21, 2.2, 25], "600 K": [0.023, 0.23, 2.3, 24], "900 K": [0.024, 0.24, 2.4, 24]}}, "undoped_seebeck_coefficient_microvolt_per_K": {"900 K": -656}, "undoped_seebeck_coefficient_with_scattering_by_density_of_states_microvolt_per_K": {"900 K": -880}, "undoped_seebeck_coefficient_by_axis_microvolt_per_K": {"a": {"900 K": -645}, "b": {"900 K": -641}, "c": {"900 K": -681}}, "undoped_conductivity_over_relaxation_time_1e18_per_ohm_m_s": {"900 K": 0.0003}, "undoped_conductivity_over_relaxation_time_by_axis_1e18_per_ohm_m_s": {"a": {"900 K": 0.00029}, "b": {"900 K": 0.00029}, "c": {"900 K": 0.00031}}, "undoped_carriers_of_each_sign_per_cm3": {"900 K": 1600000000000000.0}, "fermi_level_below_the_valence_band_top_eV": {"300 K": [-0.1, -0.04, 0.04, 0.2], "600 K": [-0.26, -0.14, -0.01, 0.19], "900 K": [-0.44, -0.26, -0.08, 0.16]}, "conductivity_mass_in_electron_masses": {"300 K": [1.1, 1.1, 1.1, 1.1], "600 K": [1.1, 1.1, 1.1, 1.1], "900 K": [1.1, 1.1, 1.1, 1.2]}, "seebeck_mass_in_electron_masses": {"300 K": [1.7, 1.7, 1.8, 2.0], "600 K": [1.9, 1.9, 1.9, 2.0], "900 K": [1.9, 1.9, 1.9, 2.0]}, "highest_power_factor_over_relaxation_time_1e10_W_per_m_K2_s": {"300 K": 10, "600 K": 30, "900 K": 51}, "doping_at_that_power_factor_per_cm3": {"300 K": 4e+20, "600 K": 8e+20, "900 K": 1e+21}, "seebeck_coefficient_at_that_power_factor_microvolt_per_K": {"300 K": 106, "600 K": 126, "900 K": 147}, "gap_of_these_bands_eV": 1.6}, "structure": {"cell": {"a": 12.447, "b": 7.189, "c": 6.767}, "sites": [["Hg", "4a", 0, 0.1678, 0], ["Cd", "8b", 0.1669, 0.3331, 0.4997], ["S", "4a", 0, 0.1683, 0.6216], ["S", "8b", 0.1679, 0.3351, 0.125]], "relaxed_in": "r²SCAN+rVV10", "starting_structure": "a calculated one from the Alexandria database"}, "ground_state": {"method": "r²SCAN+rVV10", "program": "dft", "energy_above_hull_meV_per_atom": 17, "magnetic_order": "none"}, "notes_on_the_results": {"notes": ["The bands are r²SCAN's, corrected by a fit to HSE06's own levels at 38 k-points. Near the edges the fit misses a point that is left out of it by about 3 meV, on average.", "The bands have a gap of 1.60 eV, against a gap of 1.03 eV in r²SCAN with spin–orbit coupling.", "Within 0.3 eV of their top, the valence bands have maxima at Γ (one valley, shared by 2 bands).", "The undoped values hang on the gap, and the coefficient above all on the assumption that electrons and holes have the same relaxation time. At 900 K they hold only for a perfect crystal, since a real one's defects can outnumber so few carriers. At 900 K the coefficient can be tens of μV/K off, since the sums count no state over 18 kT from the Fermi level. At 300 and 600 K the gap is too wide for the sums to give them.", "The highest power factor is sought among the dopings of 10¹⁷ to 10²¹ per cm³ that give the coefficient the carriers' own sign, and leave the Fermi level within 0.5 eV of the gap. At 900 K it is still rising at one of those limits."]}, "run_times": {"this_property": ["r²SCAN single point, 2 runs (12 atoms): 9 s (36 k-points) and 24 s (128 k-points) on 4 vCPUs (AMD EPYC).", "r²SCAN single point with band energies, 2 runs (12 atoms, 36 k-points): 11 s (bands at 4 k-points) and 29 s (bands at 55 k-points) on 4 vCPUs (AMD EPYC).", "r²SCAN+SOC single point with band energies, 6 runs (12 atoms, 36 k-points): from 11 s (bands at 4 k-points) to 38 s (bands at 58 k-points) on 16 vCPUs (AMD EPYC), summing to 2.4 min.", "Gaussian-process model of a hybrid's correction to the bands, 3 runs: 1 s each on 4 vCPUs (AMD EPYC), summing to 3 s.", "HSE06+SOC single point with band energies, 4 runs (12 atoms, 3×3×3 k-mesh, light settings): from 1.7 min (bands at 6 k-points) to 1.9 min (bands at 9 k-points) on 32 vCPUs (AMD EPYC), summing to 7.2 min.", "BoltzTraP2, band interpolation and Boltzmann transport (12 atoms, 14 bands, 129 irreducible k-points): 8 s on 4 vCPUs (AMD EPYC).", "BoltzTraP2, band interpolation and search for valleys (12 atoms, 14 bands, 129 irreducible k-points): 6 s on 4 vCPUs (AMD EPYC).", "Together these used 4.5 vCPU-hours."]}}